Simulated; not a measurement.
{"formula": "Ni3Pt", "space_group": "P4/mmm", "property": "Bader charges", "method": {"name": "r²SCAN, with Bader's analysis of the density", "program": "our DFT code", "known_error": "In our tests on over 100 crystals, our DFT code's and VASP's mean charges of an element differed by 0.01 e in the median, and by about 0.3 e at most, in perchlorates, where our DFT code's match a calculation with all the electrons."}, "notes": ["Sites are numbered by element in the order of the structure's list, and are given only where an element's atoms differ by 0.05 e or more.", "A Bader charge is not an oxidation state: in a salt it's usually smaller, and in an alloy it also counts how the atoms share the space.", "Our own script averages the atoms' charges, and gives any maximum of the density on a bond between two like atoms of a non-metal or metalloid to those atoms.", "Electrons between the atoms, as in an electride, count as an atom's unless the density has a maximum there.", "The values leave out spin–orbit coupling.", "The remaining notes are on the crystal's structure and ground state.", "r²SCAN can give a metal moments that are too large, or that the real one lacks, and can choose the wrong order."], "values": {"mean_charges_e": {"Ni": 0.13, "Pt": -0.4}, "charges_of_unlike_sites_e": {"Ni1": 0.0, "Ni2": 0.2}, "mean_basin_volumes_Å3": {"Ni": 10.6, "Pt": 15.7}}, "structure": {"cell": {"a": 2.628, "c": 6.896}, "sites": [["Ni", "1a", 0, 0, 0], ["Ni", "2h", 0.5, 0.5, 0.2318], ["Pt", "1b", 0, 0, 0.5]], "relaxed_in": "r²SCAN", "starting_structure": "a calculated one from the Alexandria database"}, "ground_state": {"method": "r²SCAN", "program": "our DFT code", "energy_above_hull_meV_per_atom": 69, "magnetic_order": "ferromagnetic"}, "notes_on_the_results": {"notes": ["The remaining notes are on the crystal's structure and ground state.", "The crystal lies 69 meV per atom above another structure of this formula, one from the Materials Project in space group Pm-3m."]}, "run_times": {"this_property": ["Our DFT code, r²SCAN single point with Bader charges (4 atoms, 4,332 k-points, spin-polarised): 84 s on 4 vCPUs (AMD EPYC)."]}}